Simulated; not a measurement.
{"formula": "Sc3Mg", "space_group": "P4/mmm", "property": "a calculation that gave no result", "of": {"calculation": "magnetocrystalline anisotropy", "settings": {"functional": "r2SCAN", "self-consistent": false}}, "method": {"name": "magnetocrystalline anisotropy, for the crystal as relaxed in r²SCAN", "program": "dft"}, "notes": ["The remaining notes are on the crystal's structure and ground state.", "r²SCAN can give a metal moments that are too large, or that the real one lacks, and can choose the wrong order."], "caution": "The crystal's structure or ground state is in some doubt; see the notes after the results.", "structure": {"cell": {"a": 3.333, "c": 8.806}, "sites": [["Sc", "1a", 0, 0, 0], ["Sc", "2h", 0.5, 0.5, 0.2547], ["Mg", "1b", 0, 0, 0.5]], "relaxed_in": "r²SCAN", "starting_structure": "a calculated one from the Alexandria database"}, "ground_state": {"method": "r²SCAN", "program": "dft", "energy_above_hull_meV_per_atom": 23, "magnetic_order": "ferromagnetic"}, "notes_on_the_results": {"notes": ["The anisotropy is not settled, since the spins' response to spin–orbit coupling could not be solved.", "The remaining notes are on the crystal's structure and ground state.", "Learned potentials relaxed some other structures of this formula and put them higher, and DFT didn't calculate them, so one may still be lower."]}, "run_times": {"this_calculation": ["r²SCAN single point with force-theorem magnetic anisotropy, stopped by an error, 2 runs (4 atoms, 432 k-points, spin-polarised): 15 to 19 s each on 16 vCPUs."]}}